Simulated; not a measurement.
{"formula": "PbMn2Br6", "space_group": "C2/m", "property": "magnetocrystalline anisotropy and orbital moments", "method": {"name": "r²SCAN with spin–orbit coupling, in the projected form, by second variation", "program": "dft", "known_error": "On insulators with first-row d³ or high-spin d⁵ ions in our tests, it missed the measured anisotropy by up to 0.35 meV per magnetic atom. On eight of those in the DFT code, second variation missed by up to 0.13 meV, which was half of that crystal's measured value, and gave the wrong sign for one with a tiny anisotropy. r²SCAN has no unique form for spins that can tilt. On 60 random magnets with small cells, in the DFT code but with older PAW data and coarser k-meshes, the spin–orbit part in its multicollinear form, which we trust less, differed from the projected form's by a median of 21%, and had the other sign for 6. In the projected form, second variation came within 10% of self-consistent runs for 56 of the 58 of those that had both."}, "notes": ["With so heavy an element, second variation can be a third off a self-consistent result.", "The anisotropy is for 0 K, and includes the dipolar energy. We haven't tested the orbital moments against measurements.", "An element's sites are numbered as they come in the structure.", "The remaining notes are on the crystal's structure and ground state.", "In our tests on five chlorides and bromides, the gap in r²SCAN with a U was up to 1.5 eV too narrow.", "With spin–orbit coupling a gap in r²SCAN+U+rVV10 is usually too narrow, so it needn't be nearer the real one than the gap without.", "r²SCAN+U+rVV10 can choose the wrong magnetic order, or give one to a crystal that really has none."], "caution": "Some of these results are doubtful; see the notes after them.", "structure": {"cell": {"a": 16.864, "b": 3.991, "c": 8.116, "beta": 99.77}, "sites": [["Pb", "2a", 0, 0, 0], ["Mn", "4i", 0.3292, 0, 0.6557], ["Br", "4i", 0.1681, 0, 0.5731], ["Br", "4i", 0.1797, 0, 0.119], ["Br", "4i", 0.491, 0, 0.7213]], "relaxed_in": "r²SCAN+U+rVV10 (U = 1.7 eV on Mn)", "starting_structure": "a calculated one from the Alexandria database"}, "values": {"anisotropy_constant_MJ_per_m3": 0.021, "anisotropy_energy_meV_per_magnetic_atom": 0.017, "easy_axis": "b", "hard_axis": "[1 0 0.42]", "direction_is_clear_of_the_known_error": false, "orbital_moments_μB": {"spins along b": {"Mn": 0.013, "Br1": 0.002}, "spins along [−0.02 0 1]": {"Mn": 0.014, "Br1": 0.002}}}, "ground_state": {"method": "r²SCAN+U+rVV10", "program": "dft", "energy_above_hull_meV_per_atom": 31, "magnetic_order": "antiferromagnetic"}, "notes_on_the_results": {"notes": ["In the calculated order, spins are parallel out to 3.99 Å, and opposed in all of the Mn–Mn pairs at 6.67 Å and in none at 6.86 Å. The real crystal's pattern can be another.", "Spin–orbit coupling is added to the collinear state by second variation. In r²SCAN the spin moments within atomic spheres are Mn ±4.52, Br1 ±0.08, Br2 ±0.06 μB. This calculation leaves out the U, so its moments and gap differ from the ground state's. Without spin–orbit coupling, and on a rough k-mesh, the gap is about 2.9 eV.", "The easiest direction comes out as b. Spins along [−0.02 0 1] cost 0.0174 meV per magnetic atom more, and along [1 0 0.42], the hardest, 0.1189. The barrier between the first two is K = 0.0207 MJ/m³, to within about 0.0001 from the k-points and their smearing. K is less than semilocal functionals usually miss by in an insulator, so which direction is easier isn't settled.", "In meV per magnetic atom, the energy along [−0.02 0 1] less that along b is made of −0.038 from spin–orbit coupling in second variation and +0.055 from the dipolar fields between the atoms (without a sample's shape). Half the change in each element's spin–orbit energy is Pb +0.006, Mn −0.027, Br −0.016. That splits what two elements cause together equally between them, and would add up to the first part if second order were exact.", "Orbital moments are means over a site's atoms, projected on orthogonalised (Löwdin) atomic orbitals, in second variation, and positive where parallel to the atom's spin.", "The dipolar part is summed over the spin density of the run without spin–orbit coupling. It leaves out each atom's field on itself, taking an atom to be all the points that lie nearest to it. With touching spheres as the atoms, it would be +0.054 meV per magnetic atom, in place of +0.055.", "In its projected form, r²SCAN sees the spin density only along the direction that is being tested, so a tilt of the spins away from that direction has no exchange field.", "The finest k-mesh has 144 points, with a smearing of 0.05 eV. The directions are compared by their free energies at that smearing. The PAW data and the cutoff, of 528 eV, are the defaults of the DFT code."]}, "run_times": {"this_property": ["r²SCAN single point (18 atoms, 18 k-points, spin-polarised): 10 s on 8 vCPUs (Intel Xeon).", "NumPy and SciPy, dipolar sum over the spin density: 10 s on 8 vCPUs (Intel Xeon).", "r²SCAN single point with force-theorem magnetic anisotropy, continued from the converged state, 2 runs (18 atoms, 18 k-points, spin-polarised): 76 s and 2.4 min (144-point k-mesh for the non-self-consistent bands) on 8 vCPUs (Intel Xeon).", "Together these used 32 vCPU-minutes."]}}